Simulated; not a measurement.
{"formula": "K2SnBr6", "space_group": "Fm-3m", "property": "spin–orbit splittings at the band edges", "method": {"name": "r²SCAN with spin–orbit coupling", "program": "dft", "known_error": "In our tests on 11 semiconductors with no atom heavier than tellurium, r²SCAN's split-off energies were typically 5% under the measured ones (in Carrier and Wei, arXiv:cond-mat/0403409), while its gaps are usually too narrow, and its spin splittings have had only one test against measurement (Sakano et al., arXiv:1205.3005)."}, "notes": ["The bands, and so the gap, were made self-consistent with spin–orbit coupling, with no atom moved.", "The crystal has an inversion, which with time reversal keeps every level twofold, so no band's spins are split.", "The remaining notes are on the crystal's structure and ground state.", "A real form can lie above another if it is made at high pressure or temperature. DFT can also misrank two forms, as r²SCAN puts rutile above anatase, and hcp Co above bcc.", "The gap of a halide in r²SCAN+rVV10 is typically 25 to 35% too narrow, by our tests."], "caution": "The crystal's structure or ground state is in some doubt; see the notes after the results.", "structure": {"cell": {"a": 10.495}, "sites": [["K", "8c", 0.25, 0.25, 0.25], ["Sn", "4a", 0, 0, 0], ["Br", "24e", 0.2484, 0, 0]], "relaxed_in": "r²SCAN+rVV10", "starting_structure": "a calculated one from the Materials Project"}, "values": {"r²SCAN_gap_without_the_coupling_eV": 1.52, "r²SCAN_gap_with_the_coupling_eV": 1.43, "valence_top_at": "Γ", "conduction_bottom_at": "Γ", "valence_split_off_energy_eV": 0.32, "valence_spin_splitting_meV": 0, "valence_spin_splitting_coefficient_α_eV_Å": 0, "conduction_spin_splitting_meV": 0, "conduction_spin_splitting_coefficient_α_eV_Å": 0}, "ground_state": {"method": "r²SCAN+rVV10", "program": "dft", "energy_above_hull_meV_per_atom": 16, "magnetic_order": "none"}, "notes_on_the_results": {"notes": ["Without the coupling, the valence edge at Γ is a threefold level. With it, the edge there is fourfold, counting spins, and a twofold level lies 319 meV lower, which is the split-off energy.", "Without the coupling, the conduction edge isn't a threefold level that lies clear of the other bands, so it gets no split-off energy.", "The remaining notes are on the crystal's structure and ground state.", "The crystal lies 16 meV per atom above another structure of this formula, one from the Materials Project in space group P2_1/c."]}, "run_times": {"this_property": ["r²SCAN single point, 2 runs (9 atoms): 4 s (3×3×3 k-mesh) and 6 s (5×5×5 k-mesh) on 4 vCPUs (AMD EPYC).", "r²SCAN single point with band energies, 2 runs (9 atoms, 3×3×3 k-mesh): 5 s (bands at 2 k-points) and 8 s (bands at 20 k-points) on 4 vCPUs (AMD EPYC).", "r²SCAN+SOC single point with band energies (9 atoms, 3×3×3 k-mesh, with a search for the band edges over many further k-points): 5 s on 16 vCPUs (AMD EPYC).", "Together these used 2.9 vCPU-minutes."]}}